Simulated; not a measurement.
{"title": "Selective deposition: binding and first reactions of Hf(NO₃)₄ [tetrakis(nitrato)hafnium] on bare Mo(110)", "notation": "A star marks what is bound to the surface. NO₃ is nitrato.", "series": [{"series": "Selective deposition: Hf(NO₃)₄ [tetrakis(nitrato)hafnium] on each surface", "what_changes": "the surface"}, {"series": "Selective deposition: each precursor on bare Mo(110)", "what_changes": "the precursor"}], "method": {"slab": "The slab was cut from the bulk crystal, with 4 atomic layers. The lowest 2 are held at the bulk's places. For this record DFT relaxed all but the 32 held atoms of the slab's 64 (Mo₆₄), in a periodic cell of 10.89 by 10.89 Å at 109° (1.12 nm²) that is 27.5 Å high.", "dft": "Plane-wave PAW DFT, with a cutoff of 540 eV (around which the plane waves fade out), a 3×3 mesh of k-points centred on Γ, Gaussian smearing of 0.2 eV and a dipole correction. Each gas is one molecule in a box, at the same cutoff. Structures were converged on r²SCAN+rVV10's own forces, to 0.03 eV/Å unless a doubt says otherwise, by our optimiser, in which a learned potential only chooses the next point. Each energy is then a single point with a search for lower electronic states, magnetic ones included. The values in optB88-vdW, rev-vdW-DF2 and RPBE are such single points on r²SCAN+rVV10's structures, and not those methods' own minima or saddles. RPBE has no dispersion term, so can put a state that dispersion binds, as it does a large adsorbed molecule, far too high.", "search_for_poses": "Poses of the whole molecule were proposed by the learned potential PET-MAD-S 1.6.0 and another learned potential, from 240 starts and by brief heating. DFT relaxed 8 of the lowest. The bound state is the lowest that stayed whole, of those and of the reactions' own starts, and a lower one may exist.", "search_for_reactions": "The sorts of reaction were chosen by rule, from the molecule's groups and the face's sites. Each was searched with the potential PET-MAD (PET-MAD-S 1.6, learned from r²SCAN without spin), with D3(BJ) added, from many docked starts at a few sites of each kind and from the lowest poses, by climbing from half-made bonds and by driving them. DFT followed the likeliest paths of the likeliest sorts, going by their tops and by how firmly their products are held. A product is its own path's, and a lower one may lie at another site. No barrier was searched for between the gas, the bound state and a path's own start. A lower path, or another reaction altogether, may exist.", "states": "All of these are r²SCAN+rVV10's, unless a key names another method. An atom's number is its place in the cell, and a bonded neighbour is any atom within about 1.3 times the sum of the covalent radii, which at a saddle can be a mere contact. Energies count from the surface before the step, with any arriving gas far away. The dipole is the whole cell's, and is positive where its positive end is on top. Positions are those of the molecule and the atoms that hold it, with the vacuum along +z."}, "known_errors": ["This method's transition states missed our check against measurements: r²SCAN+rVV10 put 18 of 19, mostly of small molecules on silicon and metals, lower against the gas than experiments do, and was off by 0.38 eV on average (76% of their mean size, or 3.7 decades in a rate at 250 °C), and rev-vdW-DF2 by 0.30 eV (59%). A second check judged r²SCAN+rVV10's mean errors by pass marks that we fixed beforehand. Its measurements are mostly of small molecules, and its desorptions mostly of weakly bound ones, near 200 K. The 55 free-energy barriers to desorption from metals were 22% off, mostly too high, which passes, but is no better than guessing one value for all (rev-vdW-DF2 was 30% off, mostly too low, and misses). Without Au and Ag r²SCAN+rVV10's error is 32%, which would miss. The 31 on bare oxides and graphite were 18% off, which passes (rev-vdW-DF2 was 29% off, and misses). The 20 prefactors of desorption were 1.5 decades off, mostly too high, which only just passes, but is no better than guessing one value for all. The 16 free-energy barriers to a first reaction on metals were 26% off, mostly too low, which misses (rev-vdW-DF2 was 26% off, mostly too low, and misses). The 14 free-energy barriers to a layer's decomposition on metals were 51% off, mostly too high, which misses, and is no better than guessing one value for all (rev-vdW-DF2 was 50% off, and misses). The worst was four times too high, in a perfect layer that left its fragments no free site, and 3 more layers gave no value. The 10 chances that a precursor reacts at a collision were 4.2 decades off, too high in 8, which misses, and is no better than guessing one value for all (rev-vdW-DF2 was 4.0 decades off, too high in 8, and misses). About half of those references are our estimates from the dose that saturates a face, whereas the calculation is for its best site. The 12 chances that H₂ or CH₄ reacts at a collision with a metal were 1.6 decades off, too high in 12, which passes (rev-vdW-DF2 was 1.0 decades off, too high in 10, and passes). The 43 full layers' densities were 27% off, which misses. On metals the outcome was right for 42 of 43 molecules that react on heating, and 18 of 27 that leave whole, which misses. Another 5 of its slowest cases hadn't ended. No rate was checked for a precursor of Mo, Ru or Hf, on a native oxide, or for any precursor on a layer.", "In r²SCAN+rVV10, 39 bound states moved by 0.02 eV on average (1% of the binding), and by 0.2 eV at most. The tops of 34 fastest reactions moved by 0.11 eV (11% of the barrier): four were lower by 0.1 to 0.5 eV, and three were higher, the worst by 0.8 and 1.2 eV. Once a slower reaction's top fell by 0.5 eV, which made it the fastest. Both searches share their potentials and their rules for sites, so they can miss the same path.", "Outside the rates, energies are electronic ones, extrapolated to no smearing, with no zero-point, thermal or entropy terms and no spin–orbit coupling. They hold for this slab and coverage, and the slab's size wasn't varied for this case.", "The face is one ideal slab, without steps, defects or impurities other than any that its description names, and it carries one such molecule in each cell.", "These are calculated steps on ideal slabs, and no forecast of whether or where a film grows, even where the methods agree. A rule that we built on such steps called 22 of 50 published cases of selective deposition rightly (44%), where always saying “no selectivity” gets 25."], "doubts": ["Some of these results are doubtful; see the notes after them."], "binding": {"relaxed_poses_above_the_lowest_in_r²SCAN+rVV10_eV": "0.00 (it reacted), 2.93 (it reacted), 6.30 (it reacted), 10.61 (it reacted), 10.66 (it reacted), 10.69 (it reacted), 10.78 (it reacted), 13.89 (it reacted). These are the relaxations' own energies, before any search for a lower magnetic state."}, "reactions": [{"sort": "scission of its N–O bond", "equation": "Hf(NO₃)₄ → HfN₄O₁₂*, with new covalent bonds, in which further bonds part too", "reacting_bonds": {"where_the_path's_search_began": "over one Mo atom", "bonds_to_break": ["N67–O69"], "pairs_that_the_search_drew_together": ["N67–Mo52", "O69–Mo52"]}, "outcome": "No barrier was found along this path. DFT followed it downhill to the reacted state. It starts 0.58 eV below the reactants apart, with the gas's nearest atom 3.6 Å from one of the surface's.", "doubts": ["Some of these results are doubtful; see the notes after them."], "values": [{"quantity": "reaction energy with all the products on the surface, from the reactants apart", "eV": {"r²SCAN+rVV10": -10.32, "optB88-vdW": -9.9, "rev-vdW-DF2": -9.54, "RPBE": -6.42}, "agreement": "The slab's 3 methods with dispersion agree on the sign, and span 0.78 eV, or 8% of r²SCAN+rVV10's value. RPBE, without dispersion, has the same sign as r²SCAN+rVV10."}], "states": [{"state": "the path's start", "is": "no minimum, but the point from which DFT's free relaxation began, as the potential's search placed it", "energy_eV": -0.58, "lengths_Å": {"N67–O69": 1.3, "N67–Mo52": 4.36, "O69–Mo52": 3.65}}, {"state": "the path's end", "is": "a minimum", "energy_eV": -10.32, "lengths_Å": {"N67–O69": 2.58, "N67–Mo52": 2.11, "O69–Mo52": 2.14}, "bonded_neighbours_Å": {"Mo52": "N67 2.11, O69 2.14, 10 Mo at 2.58 to 3.36, Hf65 3.31", "N67": "O66 1.32, O68 1.40, Mo52 2.11, Mo56 2.24, Hf65 2.80", "O69": "Mo51 2.03, Mo52 2.14, Mo63 2.16, Hf65 2.14"}, "bader_charges_e": {"Mo52": 0.48, "N67": -0.06, "O69": -1.25, "sum over the atoms from the gas": -3.7}, "work_function_eV": 5.59, "dipole_e_Å": -0.48, "other_bonds_since_the_reactants": "Mo49–O76, Mo51–O69, Mo52–Hf65, Mo53–O68, Mo56–N67, Mo56–O68, Mo61–O76, Mo62–O80 and 4 more formed, and N75–O77 parted"}], "positions_Å": {"the path's end": "Mo49 3.64 5.11 12.69; Mo51 5.51 -0.04 12.56; Mo52 4.55 2.70 12.59; Mo53 6.27 5.18 12.63; Mo56 7.33 2.58 12.71; Mo61 0.91 5.17 12.65; Mo62 3.63 -2.56 12.69; Mo63 2.65 -0.07 12.64; Mo64 1.74 2.53 12.77; Hf65 3.60 1.79 15.63; O66 5.65 2.34 15.47; N67 5.78 2.91 14.29; O68 6.76 3.91 14.30; O69 4.20 0.94 13.76; O70 2.23 1.42 17.27; N71 3.11 1.62 18.21; O72 2.86 1.52 19.37; O73 4.26 1.93 17.74; O74 3.51 3.99 15.70; N75 2.38 4.55 15.53; O76 2.33 5.17 14.37; O77 1.91 2.21 14.59; O78 4.24 -0.41 16.16; N79 3.52 -1.06 15.36; O80 3.86 -2.17 14.89; O81 2.48 -0.45 14.90"}, "notes_on_the_results": {"doubts": ["By the path's end, Mo64–O77 formed, and N75–O77 parted too. The energies include that."]}}], "other_sorts_that_were_searched": [{"sort": "scission of its Hf–NO₃ bond", "equation": "Hf(NO₃)₄ → Hf(NO₃)₃* + NO₃*", "outcome": "The potential found no path."}], "rates": {"about": "Rates are by transition-state theory, from each named method's energies on r²SCAN+rVV10's structures, with a value for each temperature. The spread is the range of the methods' logarithms. rev-vdW-DF2 and optB88-vdW are close kin, so their agreement shows little. Gases are ideal, with their translation, rigid rotation, symmetry number and spin. Calculated vibrations are r²SCAN+rVV10's harmonic ones, of the whole molecule and of the surface's light atoms that it engages. A small imaginary one counts as real, and any under 50 cm⁻¹ is raised to that. Every site is taken to cover 0.2 nm², to match the calculated one, to ignore its neighbours and to trap each molecule that strikes it while it's empty. Desorption follows from that by detailed balance. “At once” marks a constant over kT/h, about 10¹³ s⁻¹, where this theory fails and no spread is given. A reaction's rate is how fast an unreacted site is converted for good, if that were its only reaction. A product can fall back until its by-product leaves, or until a further step uses it up, which is assumed to take a second. Only the time that a site spends unreacted is counted, so a rate can exceed that step's. The rate includes the wait for a molecule, so it can't exceed the collisions, and methods that all reach that limit may still differ on the barrier. Tunnelling, other conformers and a weakly bound molecule's free gliding are left out, so the spread isn't the whole error. These are single steps on an ideal face, and not rates of growth.", "celsius": [150, 250, 350, 450], "gas_pressure_Pa": 10, "log10_collisions_with_a_site_per_second": [4.1, 4.0, 4.0, 4.0], "reactions": [{"equation": "Hf(NO₃)₄ → HfN₄O₁₂*, with new covalent bonds, in which further bonds part too", "note": "No barrier was found on the path to its product, so its rate is an upper limit.", "vibrations": "calculated", "log10_chance_that_a_colliding_molecule_reacts_before_it_leaves": {"r²SCAN+rVV10": [0.0, 0.0, 0.0, 0.0], "rev-vdW-DF2": [0.0, 0.0, 0.0, 0.0], "optB88-vdW": [0.0, 0.0, 0.0, 0.0], "spread": [0.0, 0.0, 0.0, 0.0]}, "log10_rate_per_site_per_second": {"r²SCAN+rVV10": [4.1, 4.0, 4.0, 4.0], "rev-vdW-DF2": [4.1, 4.0, 4.0, 4.0], "optB88-vdW": [4.1, 4.0, 4.0, 4.0], "spread": [0.0, 0.0, 0.0, 0.0]}}]}, "notes_on_the_results": {"doubts": ["No bound state of the whole molecule was found, as the poses that DFT relaxed reacted.", "The search for poses also met a reacted state (Hf(NO₃)₄ → HfN₃O₇* + O* + NO* + O* + O* + O*) at about -24.5 eV in r²SCAN+rVV10, below the bound molecule and every product on the surface that is given. No path to it is given, so the molecule may be held more firmly than these values and rates suggest."]}, "run_times": ["placing of the adsorbate's starts, by geometry alone: 3 s on 4 vCPUs (Intel Xeon).", "relaxations with a learned potential, and not DFT (81 atoms): 76 s on one shared H100.", "search for poses with the learned potential PET-MAD-S 1.6.0 and D3 (81 atoms): 568 s on 16 vCPUs (Intel Xeon).", "r²SCAN+rVV10 relaxation, with the learned potential PET-MAD choosing the steps, 10 runs (64 to 81 atoms): 94 to 7,483 s each on 16 vCPUs (AMD EPYC, Intel Xeon).", "r²SCAN+rVV10 single point, with a search for lower electronic states, 4 runs (64 to 81 atoms): 630 to 891 s each on 16 vCPUs (AMD EPYC).", "r²SCAN+rVV10 relaxation of a molecule in the DFT code, with the learned potential PET-MAD choosing the steps (17 atoms): 43 s on 16 vCPUs (AMD EPYC).", "r²SCAN+rVV10 single point of a molecule in the DFT code, with a search for lower electronic states (17 atoms): 58 s on 16 vCPUs (AMD EPYC).", "search for the step's paths with the learned potential PET-MAD and D3(BJ), 2 runs (81 atoms): 1,319 to 3,219 s each on 32 vCPUs (AMD EPYC).", "r²SCAN+rVV10 search for saddles and their ends in the DFT code, with the learned potential PET-MAD choosing the steps (81 atoms): 898 s on 32 vCPUs (AMD EPYC).", "anneals by molecular dynamics, and relaxations with a learned potential, and not DFT (81 atoms): 24 s on one shared H100.", "rev-vdW-DF2 single point of a molecule in the DFT code, with a search for lower electronic states (17 atoms): 25 s on 16 vCPUs (AMD EPYC).", "optB88-vdW single point of a molecule in the DFT code, with a search for lower electronic states (17 atoms): 22 s on 16 vCPUs (AMD EPYC).", "RPBE single point of a molecule in the DFT code, with a search for lower electronic states (17 atoms): 14 s on 16 vCPUs (AMD EPYC).", "rev-vdW-DF2 single point, with a search for lower electronic states, 2 runs (64 to 81 atoms): 327 to 398 s each on 16 vCPUs (AMD EPYC).", "optB88-vdW single point, with a search for lower electronic states, 2 runs (64 to 81 atoms): 302 to 330 s each on 16 vCPUs (AMD EPYC).", "RPBE single point, with a search for lower electronic states, 2 runs (64 to 81 atoms): 357 to 425 s each on 16 vCPUs (AMD EPYC).", "r²SCAN+rVV10 force constants by finite differences in the DFT code, 5 runs (17 to 81 atoms): 1,282 to 2,031 s each on 16 vCPUs (AMD EPYC, Intel Xeon)."]}